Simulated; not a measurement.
{"formula": "Zr2Fe5GaB2", "space_group": "P4/mbm", "property": "magnetic ground state among collinear orders", "method": {"name": "r²SCAN", "program": "dft", "known_error": "On metals of V to Ni other than oxides and halides in our tests, it told rightly whether a magnet has a net moment or is an antiferromagnet in 82 of 96, made strong magnets' net moments 14% too large on average, and gave moments to 13 of 22 that have no magnetic order. Its competing phases and elements may have used any of our builds. Put on one zero, their energies agreed within 0.13 meV per atom in nine of ten, but about one magnetic run in fifty ended in another state."}, "notes": ["The moments are spins alone, and a site's is that within a sphere whose radius is about 0.4 of its atom's shortest bond.", "A label such as Fe1 counts that element's sites, in the structure's order.", "r²SCAN puts the magnetic metals Cr, Fe and Co too low in energy beside many of their compounds, so one that has been made can seem unstable, most of all where that element is among its competing phases.", "Plain r²SCAN's moments in the antiferromagnetic metals that we tested were about right where the measured ones are large, but 1 to 2 μB too high where those are about 2 μB or less. Plain r²SCAN also gives moments, small or large, to many metals that have no magnetic order."], "caution": "Some of these results are doubtful; see the notes after them.", "values": {"magnetic_order": "antiferromagnetic", "kind_of_order_is_decided_in_this_method": false, "net_moment_μB_per_formula_unit": 0.0, "site_moments_μB": {"Fe1": [2.15, -2.15], "Fe2": [2.25, -2.25]}, "list_of_orders": [{"order": "the ground state's order (spins opposed in none of the Fe1–Fe2 pairs at 2.48 Å, all of the Fe1–Fe1 pairs at 3.17 Å and none at 6.13 Å)", "energy_meV_per_magnetic_atom": -7.7}, {"order": "spins opposed in half of the Fe1–Fe2 pairs at 2.48 Å, none of the Fe1–Fe1 pairs at 3.17 Å and none at 6.13 Å (0.9 to 2.0 μB on Fe)", "energy_meV_per_magnetic_atom": -3.1}, {"order": "spins opposed in half of the Fe1–Fe2 pairs at 2.48 Å, none of the Fe1–Fe1 pairs at 3.17 Å and all at 6.13 Å (0.9 to 2.0 μB on Fe)", "energy_meV_per_magnetic_atom": -3.0}, {"order": "spins opposed in all of the Fe1–Fe2 pairs at 2.48 Å, none of the Fe1–Fe1 pairs at 3.17 Å and none at 6.13 Å (0.7 to 1.8 μB on Fe)", "energy_meV_per_magnetic_atom": -1.9}, {"order": "parallel spins (1.1 to 1.7 μB on Fe)", "energy_meV_per_magnetic_atom": 0}]}, "structure": {"cell": {"a": 8.78, "c": 3.195}, "sites": [["Zr", "4g", 0.1805, 0.6805, 0], ["Fe", "2c", 0, 0.5, 0.5], ["Fe", "8j", 0.0623, 0.2241, 0.5], ["Ga", "2a", 0, 0, 0], ["B", "4g", 0.3836, 0.8836, 0]], "relaxed_in": "r²SCAN", "starting_structure": "a calculated one from the Alexandria database"}, "ground_state": {"method": "r²SCAN", "program": "dft", "energy_above_hull_meV_per_atom": 202}, "notes_on_the_results": {"notes": ["By their coarse meshes of k-points, the list's energies can be several meV off.", "The magnetic order is undecided, since the lowest states are too close to rank with confidence. One of them has a net moment of 0.5 μB per formula unit, and the values are for another. Spins are parallel out to 2.89 Å, and opposed in all of the Fe1–Fe1 pairs at 3.19 Å and in all of the Fe2–Fe2 pairs at 3.19 Å. The spins form alternating (001) layers, 3.2 Å apart.", "This is the lowest state found from 86 collinear starts. The list's distances and energies, per Fe, are from rougher runs with fewer k-points, on the structure relaxed from parallel spins. With the two compared states relaxed and with the full k-points, this state lies 27 meV per Fe below parallel spins. The list leaves out further states, from +0.3 up.", "This order ends lower than in the list, after a relaxation that strains the crystal by up to 1.3% and shifts atoms by up to 0.05 Å."]}}